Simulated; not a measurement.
{"formula": "MgTeO4", "space_group": "P2/c", "property": "point defect", "of": {"defect": "O vacancy", "site": ["O", "4g", 0.24, 0.1229, 0.5949]}, "method": {"name": "r²SCAN supercell at one k-point, searched from several starting structures in PBEsol, corrected for its size, and set against HSE06's band edges", "program": "VASP 6.6.1, with our DFT code for the band edges and the permittivity, and pydefect 0.10.1 for the correction", "known_error": "Seven anion vacancies' levels were 0.6 eV from measured ones on average; formation energies were 0.5 eV off for Schottky and Frenkel pairs, nearly all in halides, and a like calculation of neutral oxygen vacancies was 0.8 eV off."}, "notes": ["The remaining notes are on the crystal's structure and ground state.", "The gap in r²SCAN is typically 20 to 30% too narrow, by our tests."], "caution": "Some of these results are doubtful; see the notes after them.", "values": {"host_band_gap_eV": 3.62, "stable_charges": [2, 1, 0], "further_charges_may_be_stable": true, "transition_levels": [{"charges": "+2/+1", "above_valence_band_eV": 1.01, "below_conduction_band_eV": 2.6}, {"charges": "+1/0", "above_valence_band_eV": 1.4, "below_conduction_band_eV": 2.21}], "formation_energy_with_fermi_level_at_valence_band_top_eV": {"+2": -1.3, "+1": -0.29, "0": 1.12}, "formation_energy_with_fermi_level_in_mid_gap_eV": 1.12, "growth_for_these_energies": {"chemical_potentials_from_elements_at_0_K_eV": {"O": -0.98}, "in_equilibrium_with": ["solid Mg₃TeO₆ from the Materials Project", "solid Mg₂Te₃O₈ from the Materials Project"]}, "unpaired_electrons": {"+2": 0, "+1": 1, "0": 0}, "capture_of_a_carrier": {"charge_before": 1, "captures": "electron", "zero_phonon_line_eV": 2.21, "relaxation_energy_eV": 1.15, "mean_phonon_energy_meV": 60, "huang_rhys_factor": 19.3, "classical_barrier_to_nonradiative_capture_eV": 0.25, "emission_peak_if_radiative_eV": 1.06, "emission_width_at_300_K_eV": 0.68}}, "structure": {"cell": {"a": 4.689, "b": 5.599, "c": 5.038, "beta": 93.11}, "sites": [["Mg", "2e", 0, 0.1525, 0.25], ["Te", "2f", 0.5, 0.6662, 0.25], ["O", "4g", 0.24, 0.1229, 0.5949], ["O", "4g", 0.2818, 0.395, 0.0665]], "relaxed_in": "r²SCAN", "starting_structure": "a calculated one from the Materials Project"}, "ground_state": {"method": "r²SCAN", "program": "our DFT code", "energy_above_hull_meV_per_atom": 0, "magnetic_order": "none"}, "notes_on_the_results": {"notes": ["Charges from +2 to 0 were calculated, in a supercell of 96 atoms whose images lie 10.9 Å apart. There, at one mean-value k-point, away from Γ, VASP relaxed seven defect structures with PBEsol, and then, with r²SCAN, the best at each charge that the defect held. A relaxation stops, often at its first step in the second functional, once it is predicted to gain under 4 meV more in the first or 8 meV in the second, and that gain is counted. One that runs out of steps may have up to 50 meV left. The size correction (after Kumagai and Oba) uses a static permittivity of 8.5 to 11.0 by axis. Of two sites it is on the one that is lowest at a charge of +2, by 0.14 eV in PBEsol. Its other charges were started only there, and on another site its levels may differ.", "Aligned by the mean electrostatic potential, HSE06's valence-band top lies 0.88 eV below r²SCAN's, and its conduction-band bottom 0.30 eV above r²SCAN's, whose gap is 2.43 eV with the supercell's settings. These values leave out spin–orbit coupling, which hardly changes the ground state's gap. Unless it is said below, a deep level stays put while those edges move, so its depth changes by that edge's shift.", "At a charge of +2, its nearest Te (at first 1.84 Å away) moves about 0.4 Å outwards, and its 2 nearest Mg (at first 2.02 to 2.09 Å away) move about 0.25 Å outwards. At a charge of +1, with one unpaired electron and 87% of the atoms' spin on one Te and four O, its nearest Te (at first 1.84 Å away) moves about 0.1 Å outwards, and its 2 nearest Mg (at first 2.02 to 2.09 Å away) move about 0.2 Å outwards. At a charge of 0, its nearest Te (at first 1.84 Å away) moves about 0.1 Å inwards, and its 2 nearest Mg (at first 2.02 to 2.09 Å away) move about 0.2 Å outwards.", "By these energies the crystal can't form from O₂ at 1000 K and 1 bar (−1.10 eV for O), so the growth that needs the least of that gas is taken, whether or not it is the best.", "At a charge of +1 the defect can capture an electron from the conduction-band bottom, which frees 2.21 eV. The atoms then move, by 3.0 amu^½ Å in mass-weighted distance, and give 1.15 eV to phonons, so the emission peaks at 1.06 eV. Of that relaxation, 0.31 eV is the correction for the cell's size, mostly for the ions' polarisation beyond it. The motion and its forces are only those within the cell. By the forces that set off that motion, the phonons' mean energy is 60 meV, and so the Huang–Rhys factor is 19. That makes the band 0.62 eV wide at half its height in the cold, and 0.68 eV at 300 K. The two states' parabolas cross 0.25 eV up, which is the classical barrier to capture without light. Any error in HSE06's gap passes into these energies. Stiff modes rule the phonons' mean energy, so the Huang–Rhys factor is a lower bound. In our tests in GaN, this method's emission peaks were 0.15 to 0.9 eV too low.", "No run was made at a negative charge, since the search stops where PBEsol shows no level of the defect's own for more electrons, so such a state isn't ruled out.", "With the Fermi level less than 0.65 eV above the valence-band top its energy is below zero, so it would form until it had pushed the Fermi level back.", "HSE06 often makes so wide a gap too narrow, by a few tenths of an eV or, in the widest, by over 2 eV, so levels may lie further from one edge or both than is given, and one just inside the true gap may be missed. The edges' error also passes into the formation energies of charged states, and of those with a shallow or localised carrier."]}, "run_times": {"this_property": ["Our DFT code, r²SCAN single point (12 atoms, 72 k-points): 8 s on 4 vCPUs (Intel Xeon Platinum 8488C).", "Our DFT code, HSE06 single point with band energies (12 atoms, 72 k-points, bands at 1 k-point): 50 s on 16 vCPUs (Intel Xeon).", "Our DFT code, r²SCAN single point with band energies (12 atoms, 160 k-points, bands at 4 k-points): 12 s on 4 vCPUs (Intel Xeon).", "Our DFT code, r²SCAN DFPT Γ-point phonons, permittivity and Born charges with their ground state (12 atoms, 108 k-points, further k-points of its own for the field's response): 76 s on 4 vCPUs (AMD EPYC).", "pydefect, finite-size charge corrections, 8 runs: 2 to 3 s each on 4 vCPUs, summing to 18 s.", "Its runs, timed or not, include those on the perfect crystal, and any on an element, but not those behind its hull of competing phases."]}}